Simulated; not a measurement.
{"formula": "Ti6SnSb", "space_group": "Pm-3", "property": "magnetic ground state among collinear orders", "method": {"name": "r²SCAN", "program": "dft", "known_error": "On metals with no moment on V to Ni or in an f shell in our tests, it told rightly whether a magnet has a net moment or is an antiferromagnet in 4 of 7, gave moments to 7 of 18 that have no magnetic order, and made weak magnets' moments several times too large. Its competing phases and elements may have used any of our builds. Put on one zero, their energies agreed within 0.13 meV per atom in nine of ten, but about one magnetic run in fifty ended in another state."}, "notes": ["The moments are spins alone, and a site's is that within a sphere whose radius is about 0.4 of its atom's shortest bond.", "The values with spin–orbit coupling rest on a further run, with no atom moved and the spins started along c. All the others leave it out.", "r²SCAN can give a metal moments that are too large, or that the real one lacks, and can choose the wrong order."], "caution": "Some of these results are doubtful; see the notes after them.", "structure": {"cell": {"a": 5.25}, "sites": [["Ti", "6f", 0.2489, 0, 0.5], ["Sn", "1a", 0, 0, 0], ["Sb", "1b", 0.5, 0.5, 0.5]], "relaxed_in": "r²SCAN", "starting_structure": "a calculated one from the Open Quantum Materials Database"}, "values": {"magnetic_order": "ferromagnetic", "kind_of_order_is_decided_in_this_method": true, "net_moment_μB_per_formula_unit": 6.21, "magnetisation_T": 0.5, "site_moments_μB": {"Ti": 0.73, "Sn": -0.05, "Sb": -0.05}, "spin_polarisation_at_fermi_level_percent": -45, "with_spin_orbit": {"sizes_of_spin_moments_μB": {"Ti": 0.73}, "net_spin_moment_μB_per_formula_unit": 6.26}, "without_it_on_the_same_k_points": {"sizes_of_spin_moments_μB": {"Ti": 0.73}, "net_spin_moment_μB_per_formula_unit": 6.26}, "list_of_orders": [{"order": "parallel spins", "energy_meV_per_magnetic_atom": 0}, {"order": "spins opposed in half of the Ti–Ti pairs at 2.61 Å, half at 2.64 Å and all at 3.21 Å (0.7 μB on only 2/3 of the Ti)", "energy_meV_per_magnetic_atom": 11.7}, {"order": "spins opposed in none of the Ti–Ti pairs at 2.61 Å, 1/3 at 2.64 Å and 1/3 at 3.21 Å (0.4 to 0.7 μB on Ti)", "energy_meV_per_magnetic_atom": 16.8}, {"order": "spins opposed in none of the Ti–Ti pairs at 2.61 Å, all at 2.64 Å and half at 3.21 Å (0.5 μB on Ti)", "energy_meV_per_magnetic_atom": 18.9}, {"order": "spins opposed in all of the Ti–Ti pairs at 2.61 Å, none at 2.64 Å and half at 3.21 Å (0.5 μB on Ti)", "energy_meV_per_magnetic_atom": 26}]}, "ground_state": {"method": "r²SCAN", "program": "dft", "energy_above_hull_meV_per_atom": 4}, "notes_on_the_results": {"notes": ["By their coarse meshes of k-points, the list's energies can be several meV off.", "The polarisation is averaged over about 0.1 eV, and is negative since it favours the minority spin.", "This is the lowest state found from ten collinear starts. The list's distances and energies, per Ti, are from rougher runs with fewer k-points, on the structure relaxed from parallel spins. With the two compared states relaxed and with the full k-points, the best other state lies 9.7 meV per Ti higher. The list leaves out further states, from +22 up."]}}